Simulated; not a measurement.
{"formula": "Tl3NdTm2Se6", "space_group": "C2/m", "property": "band gap", "method": {"name": "HSE06, without phonons or spin–orbit coupling, but for the values that name the coupling", "program": "our DFT code", "known_error": "In our tests on six semiconductors with 4f electrons in the core, HSE06's gap was narrower than the measured one, mostly an edge of absorption, by 0.35 eV on average and by up to 0.6."}, "notes": ["HSE06's band edges were sought on its k-mesh, at points where the ground state's bands lie at or near their edges, and where its own levels pointed to a narrower gap. So a place that symmetry doesn't fix is usually taken from those bands, and is only rough.", "Real 4f levels can lie within the gap, and absorb light below it.", "Coordinates of k are in the reciprocal axes of the conventional cell.", "The remaining notes are on the crystal's structure and ground state.", "Nd and Tm are calculated as trivalent, with their 4f electrons held in the core, so those moments and levels are left out. Their PAW files are pslibrary's, regenerated with an added f projector that was set by agreement with VASP.", "Tm's empty 4f level may really lie below the conduction band, and narrow the gap.", "The ground state's values with spin–orbit coupling are our DFT code's without it, plus the changes that VASP finds in r²SCAN, since our DFT code can't add it with our PAW files that hold 4f electrons in the core."], "values": {"band_gap_eV": 1.7, "gap_type": "indirect", "valence_top_at": "zone-boundary point k = (0, 0, 0.5)", "conduction_bottom_at": "near k = (0.55, 0.34, −0.45)", "least_direct_gap_eV": 2.03, "least_direct_gap_at": "zone-boundary point k = (0, 0, 0.5)", "band_gap_with_spin_orbit_eV": 1.63, "least_direct_gap_with_spin_orbit_eV": 1.86}, "structure": {"cell": {"a": 7.179, "b": 12.425, "c": 8.051, "beta": 107.28}, "sites": [["Tl", "2a", 0, 0, 0], ["Tl", "4g", 0, 0.3367, 0], ["Nd", "2d", 0, 0.5, 0.5], ["Tm", "4h", 0, 0.167, 0.5], ["Se", "4i", 0.222, 0, 0.7039], ["Se", "8j", 0.2419, 0.3271, 0.7072]], "relaxed_in": "r²SCAN+rVV10", "starting_structure": "a calculated one from the Alexandria database"}, "ground_state": {"method": "r²SCAN+rVV10", "program": "our DFT code", "energy_above_hull_meV_per_atom": 4, "band_gap_eV": 1.42, "band_gap_with_spin_orbit_eV": 1.34, "magnetic_order_without_4f_moments": "none"}, "notes_on_the_results": {"notes": ["The gap with spin–orbit coupling is HSE06's, less the 0.07 eV that the coupling takes from the gap in VASP's r²SCAN on this structure. That is only an estimate. The least direct gap with it is estimated in the same way. The coupling can't be added in our DFT code, since our PAW files with 4f electrons in the core are only scalar-relativistic."]}, "run_times": {"this_property": ["Our DFT code, HSE06 single point with band energies (12 atoms, 48 k-points, bands at 4 k-points): 14 min on 16 vCPUs (Intel Xeon)."]}}